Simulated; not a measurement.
{"formula": "KNa2FeO3", "space_group": "Pnma", "property": "magnetic ordering temperature, exchange couplings and magnons", "method": {"name": "r²SCAN linear response, with a classical Monte Carlo", "program": "The DFT code and UppASD 6.0.2"}, "notes": ["The spins are turned slightly, with all the electrons free to relax, and the energy is mapped on E = −Σ J e·e over pairs of unit vectors, so a positive J favours parallel spins.", "The magnons are from linear spin-wave theory without anisotropy.", "The response leaves out the U with which the crystal was relaxed.", "The Curie–Weiss temperature is much rougher than an ordering temperature, and can have the wrong sign where couplings compete.", "A coupling's neighbours are the number of such pairs that an atom of its first site has, on average.", "With the same couplings, quantum spins S would have mean-field and Curie–Weiss temperatures (S + 1)/S times as large as these classical ones.", "An element's sites are numbered as they come in the structure.", "The remaining notes are on the crystal's structure and ground state.", "In our tests on oxides, the gap in r²SCAN with a U missed measured ones by 0.5 eV on average, and was about as often too wide as too narrow.", "r²SCAN+U can choose the wrong magnetic order, or give one to a crystal that really has none."], "caution": "Some of these results are doubtful; see the notes after them.", "structure": {"cell": {"a": 6.525, "b": 6.216, "c": 10.149}, "sites": [["K", "4c", 0.1616, 0.25, 0.4649], ["Na", "8d", 0.0104, 0.0088, 0.7691], ["Fe", "4c", 0.1691, 0.25, 0.0106], ["O", "4a", 0, 0, 0], ["O", "4c", 0.282, 0.25, 0.1785], ["O", "4c", 0.3361, 0.25, 0.8624]], "relaxed_in": "r²SCAN+U (U = 2.5 eV on Fe)", "starting_structure": "a measured one from the Crystallography Open Database"}, "values": {"neel_temperature_K": 106, "mean_field_temperature_K": 792, "curie_weiss_temperature_K": -784, "model_keeps_the_order": true, "magnon_bandwidth_meV": 86, "fastest_magnon_speed_km_per_s": 40, "slowest_magnon_speed_km_per_s": 4.2, "mean_spins_with_what_they_induce_μB": {"Fe": 4.78}, "chief_couplings": [{"pair": "Fe–Fe", "distance_Å": 3.82, "neighbours": 2, "spins": "opposed", "J_meV": -101.0}, {"pair": "Fe–Fe", "distance_Å": 6.04, "neighbours": 4, "spins": "opposed", "J_meV": -0.4}, {"pair": "Fe–Fe", "distance_Å": 6.22, "neighbours": 2, "spins": "parallel", "J_meV": 0.32}, {"pair": "Fe–Fe", "distance_Å": 6.22, "neighbours": 2, "spins": "parallel", "J_meV": 0.1}]}, "ground_state": {"method": "r²SCAN+U", "program": "dft", "energy_above_hull_meV_per_atom": 0, "magnetic_order": "antiferromagnetic"}, "notes_on_the_results": {"notes": ["In this calculation it is an insulator. The moments on O2 (0.27 μB) and O3 (0.27 μB) count as induced, and not as spins. Induced moments are by Hirshfeld's partitioning.", "All of one atom's couplings add up to: Fe +205 meV. In such a sum each counts as positive where it favours this order. The model fades them out between 7 and 14 Å, and each sum is of the faded ones, though the chief couplings are given whole. In the model, parallel spins lie 204 meV per spin above this order, with the structure held.", "In the model this order is stable against every small turn, so no spiral, canting or other order lies lower.", "In one direction its order has next to no stiffness, since its layers or chains are hardly coupled or since couplings cancel, and a lone layer or chain of such spins never quite orders. So the Monte Carlo's figure is only an estimate: the temperature at which the order spreads across the finite sample that was simulated, or across one of its layers. Whether and where the real crystal orders would depend on its anisotropy and on quantum fluctuations, which are left out.", "The response is on a k-mesh of 75 points, with a smearing of 0.05 eV.", "For Cr, Mn, Fe and Ni, r²SCAN's couplings are usually too strong (judging by Alaei et al., arXiv:2504.15764). Classical spins order too low, which partly hides that in the temperature."]}, "run_times": {"this_property": ["r²SCAN single point (28 atoms, 36 k-points, spin-polarised, light settings): 19 s on 16 vCPUs (AMD EPYC).", "r²SCAN single point with exchange couplings (28 atoms, 75 k-points, spin-polarised): 14 min on 16 vCPUs (Intel Xeon).", "UppASD, classical Heisenberg Monte Carlo temperature scan with the model's ground state and spin waves (4 spins and 236 couplings per cell, supercells of some thousands of spins): 85 s on 2 vCPUs (AMD EPYC).", "UppASD, classical Heisenberg Monte Carlo temperature scan with the model's ground state and spin waves, repeated with runs 16 times as long (4 spins and 236 couplings per cell, supercells of some thousands of spins): 5.8 min on 4 vCPUs (AMD EPYC).", "Together these used 4.3 vCPU-hours."]}}